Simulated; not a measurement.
{"formula": "NiScIO6", "space_group": "P-31c", "property": "Bader charges", "method": {"name": "r²SCAN, with Bader's analysis of the density", "program": "our DFT code", "known_error": "In our tests on over 100 crystals, our DFT code's and VASP's mean charges of an element differed by 0.01 e in the median, and by about 0.3 e at most, in perchlorates, where our DFT code's match a calculation with all the electrons."}, "notes": ["A Bader charge is not an oxidation state: in a salt it's usually smaller, and in an alloy it also counts how the atoms share the space.", "Our own script averages the atoms' charges, and gives any maximum of the density on a bond between two like atoms of a non-metal or metalloid to those atoms.", "The values leave out spin–orbit coupling.", "The remaining notes are on the crystal's structure and ground state.", "r²SCAN can choose the wrong magnetic order, or give one to a crystal that really has none."], "caution": "The crystal's structure or ground state is in some doubt; see the notes after the results.", "structure": {"cell": {"a": 5.195, "c": 8.692}, "sites": [["Ni", "2b", 0, 0, 0], ["Sc", "2c", "1/3", "2/3", 0.25], ["I", "2d", "2/3", "1/3", 0.25], ["O", "12i", 0.0308, 0.3638, 0.6299]], "relaxed_in": "r²SCAN", "starting_structure": "a calculated one from the Alexandria database"}, "values": {"mean_charges_e": {"Ni": 1.42, "Sc": 2.12, "I": 3.61, "O": -1.19}, "mean_basin_volumes_Å3": {"Ni": 9.7, "Sc": 8.3, "I": 8.4, "O": 12.5}}, "ground_state": {"method": "r²SCAN", "program": "our DFT code", "energy_above_hull_meV_per_atom": 96, "magnetic_order": "antiferromagnetic"}, "notes_on_the_results": {"notes": ["The remaining notes are on the crystal's structure and ground state.", "Without a U, the gap in r²SCAN of a compound with moments on an open d shell can be several times too narrow."]}, "run_times": {"this_property": ["Our DFT code, r²SCAN single point with Bader charges (18 atoms, 245 k-points, spin-polarised): 24 s on 16 vCPUs (Intel Xeon)."]}}